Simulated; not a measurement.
{"formula": "C2H12Cl4N6Zn", "space_group": "P-1", "property": "spin–orbit splittings at the band edges", "method": {"name": "r²SCAN with spin–orbit coupling", "program": "dft", "known_error": "In our tests on 11 semiconductors with no atom heavier than tellurium, r²SCAN's split-off energies were typically 5% under the measured ones (in Carrier and Wei, arXiv:cond-mat/0403409), while its gaps are usually too narrow, and its spin splittings have had only one test against measurement (Sakano et al., arXiv:1205.3005)."}, "notes": ["The bands, and so the gap, were made self-consistent with spin–orbit coupling, with no atom moved.", "The crystal has an inversion, which with time reversal keeps every level twofold, so no band's spins are split.", "The remaining notes are on the crystal's structure and ground state.", "In a crystal of molecules, the gap in r²SCAN+rVV10 was typically 35 to 45% narrower than by G₀W₀ in our tests."], "caution": "The crystal's structure or ground state is in some doubt; see the notes after the results.", "values": {"r²SCAN_gap_without_the_coupling_eV": 5.47, "r²SCAN_gap_with_the_coupling_eV": 5.47, "valence_top_at": "Γ", "conduction_bottom_at": "Γ", "valence_spin_splitting_meV": 0, "valence_spin_splitting_coefficient_α_eV_Å": 0, "conduction_spin_splitting_meV": 0, "conduction_spin_splitting_coefficient_α_eV_Å": 0}, "structure": {"cell": {"a": 6.917, "b": 7.046, "c": 12.306, "alpha": 84.43, "beta": 87.21, "gamma": 76.94}, "sites": [["Zn", "2i", 0.07, 0.3282, 0.2761], ["C", "2i", 0.2667, 0.8134, 0.0182], ["C", "2i", 0.4127, 0.7379, 0.3803], ["N", "2i", 0.2438, 0.7692, 0.4388], ["N", "2i", 0.227, 0.6637, 0.9725], ["N", "2i", 0.2404, 0.9887, 0.9632], ["N", "2i", 0.336, 0.7871, 0.1191], ["N", "2i", 0.4964, 0.5593, 0.3525], ["N", "2i", 0.4962, 0.8869, 0.346], ["H", "2i", 0.1655, 0.6641, 0.4535], ["H", "2i", 0.1762, 0.9071, 0.4539], ["H", "2i", 0.2015, 0.6777, 0.8916], ["H", "2i", 0.2509, 0.5298, 0.0142], ["H", "2i", 0.1901, 1.0086, 0.8862], ["H", "2i", 0.2598, 0.1045, 1.0004], ["H", "2i", 0.337, 0.6593, 0.1641], ["H", "2i", 0.3464, 0.9047, 0.1577], ["H", "2i", 0.3608, 0.1417, 0.6817], ["H", "2i", 0.3691, 0.4643, 0.6867], ["H", "2i", 0.4375, 0.4444, 0.3813], ["H", "2i", 0.4395, 1.0197, 0.3732], ["Cl", "2i", 0.0991, 0.3671, 0.7765], ["Cl", "2i", 0.1441, 0.8701, 0.7177], ["Cl", "2i", 0.1973, 0.2819, 0.4467], ["Cl", "2i", 0.3254, 0.2682, 0.1524]], "relaxed_in": "r²SCAN+rVV10", "starting_structure": "a measured one from the Crystallography Open Database"}, "ground_state": {"method": "r²SCAN+rVV10", "program": "dft", "energy_above_hull_meV_per_atom": 23, "magnetic_order": "none"}, "notes_on_the_results": {"notes": ["Without the coupling, neither edge is a threefold level that lies clear of the other bands, so no split-off energy is given.", "The remaining notes are on the crystal's structure and ground state.", "The crystal's relaxation moved far from the starting structure.", "Its volume ends 8% smaller than in the measured structure from which it began. The calculation leaves out thermal and zero-point expansion."]}, "run_times": {"this_property": ["r²SCAN single point, 2 runs (50 atoms): 9 s (18 k-points) and 19 s (80 k-points) on 16 vCPUs (AMD EPYC).", "r²SCAN single point with band energies, 2 runs (50 atoms, 18 k-points): 14 s (bands at 22 k-points) and 23 s (bands at 87 k-points) on 16 vCPUs (AMD EPYC).", "r²SCAN+SOC single point with band energies (50 atoms, 18 k-points, with a search for the band edges over many further k-points): 33 s on 16 vCPUs (AMD EPYC).", "Together these used 26 vCPU-minutes."]}}